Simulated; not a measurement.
{"formula": "ZrS2", "space_group": "P6_3mc", "property": "effective masses", "method": {"name": "r²SCAN+rVV10 without spin–orbit coupling or phonons, as the bare bands' conductivity masses, averaged over each edge's carriers at 300 K", "program": "The DFT code and BoltzTraP2 26.3.1", "known_error": "In our tests against HSE06 with spin–orbit coupling, r²SCAN's mean masses were 8% off for the electrons of 12 semiconductors and 13% off for the holes of nine, which were mostly too light."}, "notes": ["A carrier's mass is the harmonic mean over directions.", "The distance to the next band is the least at one k-point, among the states within 0.1 eV of the edge.", "Coordinates of k are in the reciprocal axes of the conventional cell.", "The remaining notes are on the crystal's structure and ground state.", "The gap in r²SCAN+rVV10 is typically 20 to 30% too narrow, by our tests."], "values": {"electron_mass_mₑ": 0.78, "electron_masses_by_direction_mₑ": {"in the ab plane": 0.53, "along c": 15}, "electron_density_of_states_mass_mₑ": 3.9, "effective_density_of_conduction_states_at_300_K_per_cm3": 2e+20, "conduction_bottom_at": "M", "distance_to_the_next_conduction_band_eV": 0.0, "hole_mass_mₑ": 0.88, "hole_masses_by_direction_mₑ": {"in the ab plane": 2.5, "along c": 0.39}, "hole_density_of_states_mass_mₑ": 3.1, "effective_density_of_valence_states_at_300_K_per_cm3": 1.4e+20, "valence_top_at": "near k = (0.08, 0.04, 0)", "distance_to_the_next_valence_band_eV": 0.07}, "structure": {"cell": {"a": 3.677, "c": 11.854}, "sites": [["Zr", "2b", "1/3", "2/3", 0], ["S", "2a", 0, 0, 0.1216], ["S", "2b", "1/3", "2/3", 0.3785]], "relaxed_in": "r²SCAN+rVV10", "starting_structure": "a calculated one from the Open Quantum Materials Database"}, "ground_state": {"method": "r²SCAN+rVV10", "program": "dft", "energy_above_hull_meV_per_atom": 0, "magnetic_order": "none"}, "notes_on_the_results": {"notes": ["The remaining notes are on the crystal's structure and ground state.", "The crystal's relaxation began in space group Cmc2_1 with 6 atoms in the primitive cell, and ended within 0.03 Å of the higher symmetry of space group P6_3mc."]}, "run_times": {"this_property": ["r²SCAN+rVV10 single point with band energies, 2 runs (6 atoms, 72 k-points): 6 s (bands at 1 k-point) and 10 s (bands at 86 k-points) on 4 vCPUs (AMD EPYC).", "r²SCAN+rVV10 single point with band energies, 4 runs (6 atoms, 72 k-points): from 9 s (bands at 252 k-points) to 12 s (bands at 320 k-points) on 16 vCPUs (AMD EPYC), summing to 42 s.", "BoltzTraP2, band interpolation and Boltzmann transport (6 atoms, 7 bands, 584 irreducible k-points): 7 s on 4 vCPUs (AMD EPYC).", "Together these used 13 vCPU-minutes."]}}